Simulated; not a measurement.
{"formula": "C18H14ClN3O3", "space_group": "P-1", "property": "electric field gradients and quadrupole couplings", "method": {"name": "r²SCAN+rVV10", "program": "dft", "known_error": "In our tests on 74 crystals, 83 quadrupole couplings of various elements lay typically 10% from the measured ones, and within 25% four times in five, though small ones can be far off."}, "notes": ["The gradients are for atoms at rest. Vzz is the tensor's principal value of largest size. A coupling is the size of eQVzz/h, for the isotope's tabulated quadrupole moment Q (Stone, IAEA, INDC(NDS)-0833, 2021). A site's number counts its element's sites in the structure's order.", "Our tests had no ²H, and no ¹⁴N in a molecule. Where water or a CH₃, NH₃ or NH₄ group turns, a measured coupling is an average, and can be far smaller.", "The remaining notes are on the crystal's structure and ground state.", "In a crystal of molecules, the gap in r²SCAN+rVV10 was typically 35 to 45% narrower than by G₀W₀ in our tests."], "caution": "Some of these results are doubtful; see the notes after them.", "values": {"sites": {"C1": {"Vzz_1e21_V_per_m2": 1.89, "asymmetry": 0.7}, "C2": {"Vzz_1e21_V_per_m2": 2.79, "asymmetry": 0.11}, "C3": {"Vzz_1e21_V_per_m2": -3.04, "asymmetry": 0.14}, "C4": {"Vzz_1e21_V_per_m2": 3.53, "asymmetry": 0.47}, "C5": {"Vzz_1e21_V_per_m2": 2.48, "asymmetry": 0.22}, "C6": {"Vzz_1e21_V_per_m2": 2.56, "asymmetry": 0.22}, "C7": {"Vzz_1e21_V_per_m2": -0.84, "asymmetry": 0.33}, "C8": {"Vzz_1e21_V_per_m2": -3.65, "asymmetry": 0.74}, "C9": {"Vzz_1e21_V_per_m2": 2.73, "asymmetry": 0.1}, "C10": {"Vzz_1e21_V_per_m2": -3.36, "asymmetry": 0.87}, "C11": {"Vzz_1e21_V_per_m2": 2.47, "asymmetry": 0.26}, "C12": {"Vzz_1e21_V_per_m2": 1.93, "asymmetry": 0.28}, "C13": {"Vzz_1e21_V_per_m2": 2.12, "asymmetry": 0.07}, "C14": {"Vzz_1e21_V_per_m2": -2.97, "asymmetry": 0.16}, "C15": {"Vzz_1e21_V_per_m2": 3.18, "asymmetry": 0.09}, "C16": {"Vzz_1e21_V_per_m2": -1.16, "asymmetry": 0.42}, "C17": {"Vzz_1e21_V_per_m2": -2.53, "asymmetry": 0.55}, "C18": {"Vzz_1e21_V_per_m2": -3.73, "asymmetry": 0.1}, "H1": {"Vzz_1e21_V_per_m2": 2.88, "asymmetry": 0.04, "isotope": "2H", "quadrupole_coupling_size_MHz": 0.199, "highest_NQR_line_MHz": 0.151}, "H2": {"Vzz_1e21_V_per_m2": 2.6, "asymmetry": 0.18, "isotope": "2H", "quadrupole_coupling_size_MHz": 0.18, "highest_NQR_line_MHz": 0.143}, "H3": {"Vzz_1e21_V_per_m2": 2.85, "asymmetry": 0.07, "isotope": "2H", "quadrupole_coupling_size_MHz": 0.197, "highest_NQR_line_MHz": 0.151}, "H4": {"Vzz_1e21_V_per_m2": 2.85, "asymmetry": 0.06, "isotope": "2H", "quadrupole_coupling_size_MHz": 0.197, "highest_NQR_line_MHz": 0.151}, "H5": {"Vzz_1e21_V_per_m2": 3.83, "asymmetry": 0.12, "isotope": "2H", "quadrupole_coupling_size_MHz": 0.265, "highest_NQR_line_MHz": 0.207}, "H6": {"Vzz_1e21_V_per_m2": 2.61, "asymmetry": 0.01, "isotope": "2H", "quadrupole_coupling_size_MHz": 0.18, "highest_NQR_line_MHz": 0.136}, "H7": {"Vzz_1e21_V_per_m2": 3.61, "asymmetry": 0.19, "isotope": "2H", "quadrupole_coupling_size_MHz": 0.25, "highest_NQR_line_MHz": 0.199}, "H8": {"Vzz_1e21_V_per_m2": 2.89, "asymmetry": 0.06, "isotope": "2H", "quadrupole_coupling_size_MHz": 0.2, "highest_NQR_line_MHz": 0.153}, "H9": {"Vzz_1e21_V_per_m2": 3.55, "asymmetry": 0.14, "isotope": "2H", "quadrupole_coupling_size_MHz": 0.245, "highest_NQR_line_MHz": 0.193}, "H10": {"Vzz_1e21_V_per_m2": 2.86, "asymmetry": 0.07, "isotope": "2H", "quadrupole_coupling_size_MHz": 0.197, "highest_NQR_line_MHz": 0.152}, "H11": {"Vzz_1e21_V_per_m2": 2.85, "asymmetry": 0.08, "isotope": "2H", "quadrupole_coupling_size_MHz": 0.197, "highest_NQR_line_MHz": 0.152}, "H12": {"Vzz_1e21_V_per_m2": 3.41, "asymmetry": 0.19, "isotope": "2H", "quadrupole_coupling_size_MHz": 0.235, "highest_NQR_line_MHz": 0.187}, "H13": {"Vzz_1e21_V_per_m2": 2.61, "asymmetry": 0.01, "isotope": "2H", "quadrupole_coupling_size_MHz": 0.18, "highest_NQR_line_MHz": 0.136}, "H14": {"Vzz_1e21_V_per_m2": 2.86, "asymmetry": 0.05, "isotope": "2H", "quadrupole_coupling_size_MHz": 0.198, "highest_NQR_line_MHz": 0.151}, "O1": {"Vzz_1e21_V_per_m2": -14.6, "asymmetry": 0.73, "isotope": "17O", "quadrupole_coupling_size_MHz": 9.06, "highest_NQR_line_MHz": 2.51}, "O2": {"Vzz_1e21_V_per_m2": 16.4, "asymmetry": 0.51, "isotope": "17O", "quadrupole_coupling_size_MHz": 10.2, "highest_NQR_line_MHz": 2.92}, "O3": {"Vzz_1e21_V_per_m2": -13.5, "asymmetry": 0.44, "isotope": "17O", "quadrupole_coupling_size_MHz": 8.37, "highest_NQR_line_MHz": 2.43}, "N1": {"Vzz_1e21_V_per_m2": -5.28, "asymmetry": 0.47, "isotope": "14N", "quadrupole_coupling_size_MHz": 2.61, "highest_NQR_line_MHz": 2.27}, "N2": {"Vzz_1e21_V_per_m2": -8.5, "asymmetry": 0.29, "isotope": "14N", "quadrupole_coupling_size_MHz": 4.2, "highest_NQR_line_MHz": 3.46}, "N3": {"Vzz_1e21_V_per_m2": -6.51, "asymmetry": 0.76, "isotope": "14N", "quadrupole_coupling_size_MHz": 3.22, "highest_NQR_line_MHz": 3.03}, "Cl": {"Vzz_1e21_V_per_m2": 34.6, "asymmetry": 0.06, "Vzz_axis": "towards a neighbouring C", "isotope": "35Cl", "quadrupole_coupling_size_MHz": 68.4, "highest_NQR_line_MHz": 34.2}}}, "structure": {"cell": {"a": 8.229, "b": 8.814, "c": 11.682, "alpha": 75.8, "beta": 69.63, "gamma": 77.71}, "sites": [["C", "2i", 0.0158, 0.0446, 0.3481], ["C", "2i", 0.0616, 0.0833, 0.6461], ["C", "2i", 0.0878, 0.8084, 0.64], ["C", "2i", 0.1831, 0.2367, 0.3407], ["C", "2i", 0.1783, 0.0992, 0.9327], ["C", "2i", 0.1779, 0.2607, 0.8941], ["C", "2i", 0.2001, 0.0626, 0.333], ["C", "2i", 0.2346, 0.0219, 0.0337], ["C", "2i", 0.2405, 0.0601, 0.632], ["C", "2i", 0.2396, 0.3403, 0.9561], ["C", "2i", 0.2649, 0.7829, 0.626], ["C", "2i", 0.2932, 0.1004, 0.0982], ["C", "2i", 0.2988, 0.2622, 0.0556], ["C", "2i", 0.2956, 0.7736, 0.1543], ["C", "2i", 0.3398, 0.912, 0.6231], ["C", "2i", 0.3412, 0.0153, 0.2131], ["C", "2i", 0.3635, 0.8389, 0.2201], ["C", "2i", 0.4416, 0.7344, 0.303], ["H", "2i", 0.0114, 0.7991, 0.3506], ["H", "2i", 0.0411, 0.5905, 0.6175], ["H", "2i", 0.1345, 0.3229, 0.8153], ["H", "2i", 0.1353, 0.0321, 0.885], ["H", "2i", 0.2223, 0.409, 0.4738], ["H", "2i", 0.2432, 0.9929, 0.4117], ["H", "2i", 0.2482, 0.5891, 0.1037], ["H", "2i", 0.3022, 0.1595, 0.6264], ["H", "2i", 0.2996, 0.4257, 0.5717], ["H", "2i", 0.3429, 0.6684, 0.6165], ["H", "2i", 0.3512, 0.3252, 0.1006], ["H", "2i", 0.3192, 0.5355, 0.2342], ["H", "2i", 0.4638, 0.05, 0.2089], ["H", "2i", 0.4783, 0.8949, 0.612], ["O", "2i", 0.1887, 0.4383, 0.5548], ["O", "2i", 0.2268, 0.8615, 0.0659], ["O", "2i", 0.3016, 0.3071, 0.3349], ["N", "2i", 0.0146, 0.3016, 0.3561], ["N", "2i", 0.2854, 0.6207, 0.1673], ["N", "2i", 0.4916, 0.3554, 0.6299], ["Cl", "2i", 0.2441, 0.5426, 0.9056]], "relaxed_in": "r²SCAN+rVV10", "starting_structure": "a measured one from the Crystallography Open Database"}, "ground_state": {"method": "r²SCAN+rVV10", "program": "dft", "energy_above_hull_meV_per_atom": 249, "magnetic_order": "none"}, "notes_on_the_results": {"notes": ["By Löwdin's projections, Cl's p orbital along the axis of Vzz holds 1.27 electrons, and the two across it 1.93 each on average. These counts move charge from anions to cations, so they compare only between sites with like neighbours, and to about 0.03 electron. In our tests such counts followed large changes of a gradient, but not always those of about 10%.", "Where the asymmetry is near 1, Vzz's sign and axis say little.", "The remaining notes are on the crystal's structure and ground state.", "Its volume ends 8% smaller than in the measured structure from which it began. The calculation leaves out thermal and zero-point expansion."]}, "run_times": {"this_property": ["r²SCAN+rVV10 single point with electric field gradients (78 atoms, 60 k-points): 39 s on 16 vCPUs (Intel Xeon).", "r²SCAN+rVV10 single point (78 atoms, 60 k-points): 1.7 min on 16 vCPUs (Intel Xeon).", "Together these used 37 vCPU-minutes."]}}